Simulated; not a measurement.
{"formula": "C12H10BrCuN6", "space_group": "P-1", "property": "Bader charges", "method": {"name": "r²SCAN+rVV10, with Bader's analysis of the density", "program": "our DFT code", "known_error": "In our tests on over 100 crystals, our DFT code's and VASP's mean charges of an element differed by 0.01 e in the median, and by about 0.3 e at most, in perchlorates, where our DFT code's match a calculation with all the electrons."}, "notes": ["Sites are numbered by element in the order of the structure's list, and are given only where an element's atoms differ by 0.05 e or more.", "A Bader charge is not an oxidation state: in a salt it's usually smaller, and in an alloy it also counts how the atoms share the space.", "Our own script averages the atoms' charges, and gives any maximum of the density on a bond between two like atoms of a non-metal or metalloid to those atoms.", "The remaining notes are on the crystal's structure and ground state.", "r²SCAN binds monovalent Cu in halides too weakly against divalent Cu and the metal, by 0.3 to 0.5 eV for each Cu atom in our tests against measurement. So it makes the real CuCl, CuBr and CuI unstable, and halides with less Cu too stable.", "r²SCAN+rVV10 puts Cu's and Ag's filled d levels too high, so such a compound's gap is typically 0.6 to 1.1 eV too narrow, and can close."], "structure": {"cell": {"a": 7.326, "b": 9.185, "c": 9.574, "alpha": 97.81, "beta": 105.17, "gamma": 90.77}, "sites": [["Cu", "2i", 0.1399, 0.327, 0.3088], ["C", "2i", 0.1115, 0.6227, 0.2245], ["C", "2i", 0.1257, 0.775, 0.2445], ["C", "2i", 0.1556, 0.8513, 0.3846], ["C", "2i", 0.1554, 0.6173, 0.47], ["C", "2i", 0.1694, 0.7698, 0.4995], ["C", "2i", 0.1864, 0.842, 0.6475], ["C", "2i", 0.2526, 0.1655, 0.0631], ["C", "2i", 0.266, 0.0039, 0.8451], ["C", "2i", 0.3456, 0.1309, 0.9536], ["C", "2i", 0.4439, 0.6602, 0.9329], ["C", "2i", 0.454, 0.3676, 0.1702], ["C", "2i", 0.4991, 0.7782, 0.0447], ["N", "2i", 0.0701, 0.8206, 0.729], ["N", "2i", 0.1181, 0.9234, 0.8512], ["N", "2i", 0.1272, 0.5432, 0.335], ["N", "2i", 0.3153, 0.9536, 0.7196], ["N", "2i", 0.3022, 0.2818, 0.1675], ["N", "2i", 0.4833, 0.9901, 0.6864], ["H", "2i", 0.0885, 0.5597, 0.1163], ["H", "2i", 0.112, 0.8332, 0.1514], ["H", "2i", 0.1652, 0.9709, 0.4043], ["H", "2i", 0.1316, 0.098, 0.0655], ["H", "2i", 0.1707, 0.5514, 0.5578], ["H", "2i", 0.3223, 0.5882, 0.9256], ["H", "2i", 0.4239, 0.7997, 0.1279], ["H", "2i", 0.4578, 0.0756, 0.6258], ["H", "2i", 0.4802, 0.1007, 0.3732], ["H", "2i", 0.4918, 0.4608, 0.2572], ["Br", "2i", 0.3475, 0.2883, 0.5524]], "relaxed_in": "r²SCAN+rVV10", "starting_structure": "a measured one from the Crystallography Open Database"}, "values": {"mean_charges_e": {"Cu": 0.73, "C": 0.35, "N": -0.97, "H": 0.16, "Br": -0.7}, "charges_of_unlike_sites_e": {"C1": 0.52, "C2": -0.01, "C3": -0.02, "C4": 0.56, "C5": 0.04, "C6": 1.02, "C7": 0.55, "C8": 1.03, "C9": 0.01, "C10": -0.02, "C11": 0.49, "C12": -0.01, "N1": -0.79, "N2": -0.73, "N3": -1.31, "N4": -0.96, "N5": -1.33, "N6": -0.72, "H1": 0.05, "H2": 0.09, "H3": 0.09, "H4": 0.15, "H5": 0.11, "H6": 0.07, "H7": 0.11, "H8": 0.44, "H9": 0.43, "H10": 0.12}, "mean_basin_volumes_Å3": {"Cu": 14.3, "C": 9.7, "N": 12.8, "H": 5.6, "Br": 39.0}}, "ground_state": {"method": "r²SCAN+rVV10", "program": "our DFT code", "energy_above_hull_meV_per_atom": 255, "magnetic_order": "none"}, "notes_on_the_results": {"notes": ["The remaining notes are on the crystal's structure and ground state.", "Its volume ends 7% smaller than in the measured structure from which it began. The calculation leaves out thermal and zero-point expansion."]}, "run_times": {"this_property": ["Our DFT code, r²SCAN+rVV10 single point with Bader charges (60 atoms, 72 k-points): 62 s on 16 vCPUs (AMD EPYC)."]}}